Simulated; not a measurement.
{"formula": "ScPd8Al2", "space_group": "Immm", "property": "optical response and colour of a metal", "method": {"name": "r²SCAN", "program": "dft", "known_error": "In our tests on 21 metals, its reflectance near 633 nm missed the measured one by 4 percentage points in the median, but by 19 to 28 in copper, TiN and AuAl₂, and in an earlier test by 38 in VN."}, "notes": ["The spectrum is that of independent particles, without local fields or spin–orbit coupling. The free electrons' damping isn't calculated, but taken as 0.1 eV. The transitions between bands are smeared by 0.1 eV, and their lifetimes, which would smooth peaks and dips, are left out.", "A reflectance is a flat surface's at normal incidence, and the colour is that of its mirror reflection in daylight. They and ε are means over polarisations. The film is free-standing and has that mean ε, and the sunlight is AM1.5G. The sphere is far smaller than the wavelength, and a value for a range is a mean over photon energy.", "The lowest plasmon is taken as the first energy at which ε₁ rises through zero with an ε₂ under 2, or under 5 if that zero is sharp."], "structure": {"cell": {"a": 4.039, "b": 6.91, "c": 12.083}, "sites": [["Sc", "2a", 0, 0, 0], ["Pd", "4h", 0, 0.1951, 0.5], ["Pd", "4j", 0.5, 0, 0.1477], ["Pd", "8l", 0, 0.282, 0.1642], ["Al", "4i", 0, 0, 0.31]], "relaxed_in": "r²SCAN", "starting_structure": "a calculated one from the Alexandria database"}, "values": {"unscreened_plasma_energy_of_free_electrons_eV": 4.18, "least_unscreened_plasma_energy_over_polarisations_eV": 3.72, "polarisation_of_plasmon_and_onset": "along b", "lowest_plasmon_eV": null, "interband_onset_eV": null, "reflectance_percent": {"450 nm": 56, "550 nm": 53, "633 nm": 56, "650 nm": 57}, "permittivity_at_633_nm": {"ε1": -2.7, "ε2": 20}, "interband_ε2": {"0.5 eV": 59, "0.75 eV": 44, "1 eV": 36, "1.25 eV": 27, "1.5 eV": 25, "2 eV": 20, "3 eV": 14, "5 eV": 5.8}, "plasmonic_quality_−ε1/ε2_at_633_nm": 0.13, "colour_CIELAB": {"L*": 79, "a*": 3, "b*": -2, "C*": 3}, "sunlight_absorbed_by_an_opaque_piece_percent": 40, "daylight_through_a_10_nm_film_percent": 23, "width_of_hyperbolic_range_eV": 0.0, "absorption_of_a_small_sphere_in_water_um2_per_um3": {"400 to 700 nm": 15, "700 to 1350 nm": 5.0}, "mean_interband_ε2_from_800_to_2500_nm": 36}, "ground_state": {"method": "r²SCAN", "program": "dft", "energy_above_hull_meV_per_atom": 53, "magnetic_order": "none"}, "notes_on_the_results": {"notes": ["The free electrons' plasma energy is 4.18 eV (4.2 along a, 4.6 along b and 3.7 along c). The plasmon is given for light polarised along b, where the crystal conducts best. That polarisation's ε₁ first rises through zero at 7.35 eV, but with an ε₂ of 2.5 that is too damped to count as a plasmon. With such a loss a zero counts only if its width is under a fifth of its energy, and this one's width is 2.41 eV. That polarisation has no plasmon up to 24 eV.", "For light polarised along b, the ε₂ of the transitions between bands is already over 1 at 0.3 eV, the lowest energy that is looked at, so no onset is given.", "At 633 nm, by axis, ε is 0.55 + 19i along a, −3.2 + 19i along b and −5.4 + 22i along c. Depending on the polarisation, it reflects 52% along a, 57% along b and 60% along c, a contrast of 8 points.", "The absorption of a small sphere of it in water has no strong, clear peak between 0.5 and 5 eV, but rises to 88 μm² per μm³ by 5 eV. The sphere's plasmon needs ε₁ near −3.5 and a small ε₂.", "From 0.85 eV to 2.63 eV, ε₁ is negative for one polarisation and positive for another, and that is the widest of several such stretches. But to count as hyperbolic it has to be larger in size than ε₂ in both, and no such range is 0.05 eV wide. Within that stretch it comes nearest at 2.23 eV, where ε is 3.5 + 17i along a, −3.0 + 18i along b and −3.6 + 18i along c."]}, "run_times": {"this_property": ["r²SCAN single point with independent-particle optics (11 atoms, 432 k-points, 179 bands, k·p interpolation between the k-points): 2.8 min on 4 vCPUs (AMD EPYC)."]}}